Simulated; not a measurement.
{"material": "amorphous Fe₅₁B₂₆Co₂₃", "nominal_atomic_percent": {"B": 26.0, "Co": 23.0, "Fe": 51.0}, "how_its_cells_were_made": "The learned potential PET-OMat-S 1.0 cooled 4 melts of about 100 atoms (starting temperature 2500 to 2700 K) at 68 to 75 K/ps, with its pressure corrected to DFT's, to 45% of their starting temperature, and then to 300 K in a few ps. VASP, in r²SCAN at one k-point, with collinear spin from a ferromagnetic start, then relaxed each glass's atoms and volume at 0 K. So fast a quench leaves more disorder than a real glass has, and the composition may really crystallise or unmix.", "cell": "Number 3 of 4. One cell's values scatter about the glass's.", "atoms_in_the_cell": {"B": 25, "Co": 23, "Fe": 50}, "structure": {"method": "A learned potential's quench, relaxed in r²SCAN by VASP.", "cubic_cell_side_angstrom": 9.908, "positions_angstrom": {"B": [[2.09, 5.53, 1.66], [1.6, 3.58, 9.18], [6.03, 5.41, 4.06], [3.34, 0.96, 9.46], [3.76, 4.83, 6.18], [9.53, 9.1, 4.1], [6.99, 9.64, 3.47], [7.76, 3.5, 1.96], [8.03, 2.7, 8.74], [1.49, 2.81, 2.75], [8.01, 4.49, 6.25], [3.55, 8.13, 2.25], [6.72, 8.77, 9.09], [0.93, 5.61, 7.04], [9.1, 4.56, 2.31], [8.7, 7.8, 6.66], [6.39, 7.09, 1.56], [2.57, 1.97, 6.58], [9.14, 8.54, 0.94], [4.59, 3.87, 0.78], [0.38, 7.82, 9.7], [0.93, 1.21, 1.99], [2.75, 9.3, 3.31], [4.05, 6.56, 9.5], [9.03, 5.72, 3.65]], "Co": [[3.23, 8.25, 6.53], [0.64, 9.91, 0.18], [6.91, 7.39, 7.42], [0.89, 0.87, 4.12], [2.19, 6.04, 5.49], [1.61, 8.62, 4.86], [1.72, 0.14, 6.73], [9.45, 2.67, 2.96], [7.59, 0.81, 9.68], [6.95, 0.02, 7.35], [1.75, 1.72, 8.39], [5.27, 0.36, 9.56], [9.76, 3.64, 8.12], [3.18, 3.84, 2.31], [8.78, 8.67, 8.58], [0.88, 8.76, 2.4], [6.03, 4.23, 5.84], [2.08, 6.89, 3.12], [3.05, 4.84, 9.91], [4.66, 1.89, 1.43], [6.12, 2.25, 7.84], [7.65, 8.65, 5.13], [2.88, 1.45, 2.98]], "Fe": [[9.88, 4.55, 5.53], [2.2, 3.98, 7.26], [9.86, 7.09, 4.95], [6.89, 1.68, 2.56], [7.7, 3.74, 4.21], [0.53, 2.22, 6.04], [4.94, 9.83, 2.94], [9.49, 9.62, 6.18], [4.26, 6.12, 1.92], [4.74, 2.53, 3.9], [7.59, 6.22, 5.23], [2.92, 9.8, 1.24], [8.35, 7.8, 2.89], [1.05, 4.84, 3.43], [4.21, 0.61, 7.43], [2.28, 7.34, 0.59], [2.36, 3.26, 4.79], [4.89, 7.96, 8.18], [8.45, 4.63, 0.18], [6.15, 1.25, 5.34], [7.15, 4.53, 8.07], [8.09, 2.48, 6.54], [2.23, 2.2, 0.73], [6.96, 9.11, 1.38], [4.9, 8.14, 0.68], [8.41, 1.12, 4.53], [5.87, 5.52, 0.17], [2.78, 8.97, 8.84], [9.28, 2.25, 0.56], [7.85, 6.98, 0.09], [2.89, 6.32, 7.78], [0.86, 7.8, 7.39], [4.03, 2.79, 8.91], [9.41, 1.09, 8.15], [7.36, 5.62, 2.43], [5.43, 8.9, 5.74], [4.34, 2.81, 6.33], [5.11, 6.45, 5.94], [6.5, 2.99, 0.27], [8.93, 0.31, 2.22], [8.91, 6.0, 7.5], [3.99, 5.13, 4.13], [3.49, 0.59, 5.07], [0.79, 5.77, 9.17], [0.01, 6.45, 1.65], [5.99, 7.58, 3.52], [3.81, 7.8, 4.3], [5.72, 4.01, 2.47], [0.85, 4.07, 1.11], [4.81, 4.92, 8.01]]}}, "density": {"method": "The volume that VASP's r²SCAN gave after the learned potential's quench.", "known_error": "Against 31 measured amorphous metals it was 3% high on average, and its root-mean-square error in a change was 9%.", "g_per_cm3": 7.54}}